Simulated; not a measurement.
{"formula": "MgNb2Rh3Sb3", "space_group": "Cc", "property": "refractive index and optical absorption", "method": {"name": "r²SCAN by independent particles, moved to HSE06's gap, without excitons, local fields, phonons or spin–orbit coupling", "program": "dft", "known_error": "In our tests on 54 crystals with direct gaps over 1.2 eV, it missed the refractive index measured below the gap by 3% on average, while Abbe numbers were about a quarter too high, and absorption near the edge was often only half the measured."}, "notes": ["If p, d or f levels of Sb form a band edge, spin–orbit coupling mixes them, which can brighten a weak or forbidden transition, though not one that parity forbids, and can shrink the spread between polarisations.", "The onsets share the error of HSE06's gap. In our tests on 13 compounds of Ru, Rh or Os without moments, to which it gave under 2.3 eV, HSE06's gap was always wider than the measured one, by 0.35 eV on average.", "Coordinates of k are in the reciprocal axes of the conventional cell."], "caution": "Some of these results are doubtful; see the notes after them.", "structure": {"cell": {"a": 7.575, "b": 13.104, "c": 7.579, "beta": 109.57}, "sites": [["Mg", "4a", 0, 0.0849, 0], ["Nb", "4a", 0.002, 0.2508, 0.505], ["Nb", "4a", 0.0046, 0.4169, 0.0049], ["Rh", "4a", 0.3648, 0.4073, 0.1148], ["Rh", "4a", 0.3724, 0.2412, 0.6364], ["Rh", "4a", 0.3943, 0.0836, 0.1358], ["Sb", "4a", 0.2438, 0.0785, 0.7562], ["Sb", "4a", 0.2504, 0.2471, 0.2575], ["Sb", "4a", 0.2625, 0.4191, 0.7478]], "relaxed_in": "r²SCAN", "starting_structure": "a calculated one from the Open Quantum Materials Database"}, "values": {"refractive_index_at_long_wavelengths": 4.02, "electronic_permittivity": 16.2, "refractive_index_at_589_nm": 5.46, "refractive_index_at_589_nm_by_polarisation": {"along b": 5.37, "nearly perpendicular to the bc plane": 5.4, "at 5° from c": 5.61}, "birefringence_at_long_wavelengths": 0.012, "birefringence_at_589_nm": 0.235, "abbe_number": null, "onset_of_direct_absorption_at_1_per_μm_eV": 1.74, "onset_above_band_gap_eV": 0.39, "onset_of_direct_absorption_at_10_per_μm_eV": 2.1, "direct_absorption_at_589_nm_per_μm": 10, "efficiency_of_an_ideal_solar_cell_0.5_μm_thick_by_direct_absorption_percent": 22.3}, "ground_state": {"method": "r²SCAN", "program": "dft", "energy_above_hull_meV_per_atom": 0, "magnetic_order": "none"}, "notes_on_the_results": {"notes": ["Every transition is moved up by 0.45 eV, which makes the least direct gap 1.38 eV, as in HSE06. The band gap in HSE06 is 1.34 eV, and without phonons nothing is absorbed between the two.", "The transition across r²SCAN's least direct gap, at the zone-boundary point k = (0, 1, 0), is weak: its Kane energy 2|p|²/m is 0.06 eV, as a mean over polarisations. The first transition at that point whose mean Kane energy is 1 eV or more lies 1.46 eV higher.", "Direct absorption that is under 1 per μm, but can still matter in a thick piece, begins at the least direct gap of 1.38 eV.", "Some polarisation reaches 1 per μm at 1.72 eV, and at 1.81 eV all of them do, a spread of 0.09 eV. The first polarisation lies along b and the last at 42° from a, 90° apart.", "Up to 8 eV, the mean ε₂, smoothed by 0.1 eV, has a peak of 26 at 2.9 eV.", "Light of 589 nm lies above the direct gap, so the index there is the real part of a complex one, which we haven't tested and which can change fast with the wavelength. The mean index rises by 0.4980 from 656 to 486 nm, for an Abbe number of 9.0, which doesn't count, since the crystal absorbs at or near those wavelengths.", "Sunlight (AM1.5G) offers 34.9 mA/cm² above the band gap of 1.34 eV, of which a film 500 nm thick on a mirror, with no reflection at its front, absorbs 23.4. With only the radiative loss of a perfect absorber with that gap, a film's efficiency would be 22.3%.", "The remaining notes are on the crystal's structure and ground state.", "Without spin–orbit coupling, a narrow gap in r²SCAN of a compound of Sb, Te, Hg or Tl can be too wide as well as too narrow."]}, "run_times": {"this_property": ["HSE06 single point with band energies (18 atoms, 36 k-points, bands at 5 k-points): 80 s on 16 vCPUs (AMD EPYC).", "r²SCAN single point with independent-particle optics (18 atoms, 96 k-points, 24-point k-mesh for the optics, 251 bands, k·p interpolation between the k-points): 64 s on 16 vCPUs (AMD EPYC).", "r²SCAN single point with independent-particle optics (18 atoms, 96 k-points, 1 k-point for the optics, 76 empty bands): 42 s on 16 vCPUs (AMD EPYC).", "Together these used 50 vCPU-minutes."]}}